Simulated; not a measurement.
{"title": "A matched pair for the selective deposition of HfO₂: Hf(OtBu)₄, with SiMe₃(NMe₂) as the inhibitor, on W(110) and on Si₃N₄", "precursor": "Hf(OtBu)₄ [tetrakis(tert-butoxo)hafnium]", "inhibitor": "SiMe₃(NMe₂) [(dimethylamino)trimethylsilane]", "co-reactant": "H₂O [water]", "series": ["Selective deposition: each precursor, after SiMe₃(NMe₂) [(dimethylamino)trimethylsilane], on two surfaces. The first is bare W(110), and the second is amorphous Si₃N₄ with 4.3 NH₂ and 4.3 NH per nm²", "Selective deposition: Hf(OtBu)₄ [tetrakis(tert-butoxo)hafnium], after each inhibitor, on two surfaces. The first is bare W(110), and the second is amorphous Si₃N₄ with 4.3 NH₂ and 4.3 NH per nm²"], "method": "Plane-wave PAW DFT, on periodic slabs. Learned potentials quenched any glass and proposed the poses and paths, and r²SCAN+rVV10 refined the lowest, so it gives the structures, bond lengths and charges. The other functionals' energies are single points on those structures, with hybrids only where the slab has a gap. A lower pose or path may exist, and only a few sorts of first reaction were searched. On a layer those were up to three sorts at what is left of the surface, and one attack on the inhibitor.", "known_errors": "Such calculations failed our test of whether they predict a measured selectivity. A kinetic rule, which we fixed beforehand, turned their energies into a call of growth on one surface, on the other, or with no selectivity. It was right for 22 of 50 published cases (44%), where always saying “no selectivity” is right for 25. Of the 25 selective cases it got 6 and had 3 backwards, and it called 9 of the other 25 selective. Where all the functionals agreed it was right for 19 of 38. On 24 further cases it got 11, as does that same guess. This tests the slabs, the energies and that rule together, and says nothing of any one energy's accuracy. The simpler comparisons of rates that are given here weren't tested themselves, and neither they nor the methods' agreement should be read as a forecast of whether or where a film grows. Each surface is one small, ideal patch, which is taken to stay as it is. A rate is that of the most reactive site that was found, however scarce, so a face with few such sites can seem as reactive as one with many. Steps, grain boundaries, dirt, later reactions, the precursor's decomposition in the gas and the growth of nuclei are left out, so a ratio of first steps' rates isn't a film's selectivity. This method's transition states missed our check against measurements: r²SCAN+rVV10 put 18 of 19, mostly of small molecules on silicon and metals, lower against the gas than experiments do, and was off by 0.38 eV on average (76% of their mean size, or 3.7 decades in a rate at 250 °C), and rev-vdW-DF2 by 0.30 eV (59%). A second check judged r²SCAN+rVV10's mean errors by pass marks that we fixed beforehand. Its measurements are mostly of small molecules, and its desorptions mostly of weakly bound ones, near 200 K. The 55 free-energy barriers to desorption from metals were 22% off, mostly too high, which passes, but is no better than guessing one value for all (rev-vdW-DF2 was 30% off, mostly too low, and misses). Without Au and Ag r²SCAN+rVV10's error is 32%, which would miss. The 31 on bare oxides and graphite were 18% off, which passes (rev-vdW-DF2 was 29% off, and misses). The 20 prefactors of desorption were 1.5 decades off, mostly too high, which only just passes, but is no better than guessing one value for all. The 16 free-energy barriers to a first reaction on metals were 26% off, mostly too low, which misses (rev-vdW-DF2 was 26% off, mostly too low, and misses). The 14 free-energy barriers to a layer's decomposition on metals were 51% off, mostly too high, which misses, and is no better than guessing one value for all (rev-vdW-DF2 was 50% off, and misses). The worst was four times too high, in a perfect layer that left its fragments no free site, and 3 more layers gave no value. The 10 chances that a precursor reacts at a collision were 4.2 decades off, too high in 8, which misses, and is no better than guessing one value for all (rev-vdW-DF2 was 4.0 decades off, too high in 8, and misses). About half of those references are our estimates from the dose that saturates a face, whereas the calculation is for its best site. The 12 chances that H₂ or CH₄ reacts at a collision with a metal were 1.6 decades off, too high in 12, which passes (rev-vdW-DF2 was 1.0 decades off, too high in 10, and passes). The 43 full layers' densities were 27% off, which misses. On metals the outcome was right for 42 of 43 molecules that react on heating, and 18 of 27 that leave whole, which misses. Another 5 of its slowest cases hadn't ended. No rate was checked for a precursor of Mo, Ru or Hf, on a native oxide, or for any precursor on a layer. The Si₃N₄ slab isn't in its lowest form. The values here count from the slab as it was prepared, unless they say otherwise.", "definitions": "Energies are electronic ones, in eV, with no zero-point term. A binding energy, a top and a reaction energy count from the surface and the molecule apart, and are negative where they lie lower. A reaction's top is its highest saddle, or what stands in for one, and its products may lie higher still. Its barrier is that top above the whole molecule's bound state, as it's given. No barrier was searched between that state and the gas or a path's start, so the desorption barrier is taken as the binding's size. A reaction's values are those of the site where its path was followed, and its product may lie lower at another. A table of the fastest reaction's rates takes each method's own fastest at each temperature. But on a layer each reaction's way in from the gas was followed too, and gives the top where it's the harder step. A layer's loss counts from the intact layer, with any co-reactant apart. It's that of one of the better-held molecules, so a weaker one may go sooner, and the last ones later. A method that has no value for it is given r²SCAN+rVV10's in the fates. Those and the uptakes are a freshly dosed layer's, before any co-reactant. A star marks what is bound to the surface, and ·H a molecule or ligand that has taken up a hydrogen.", "rates": {"about": "Rates are by transition-state theory, from each named method's energies on r²SCAN+rVV10's structures, with a value for each temperature. The spread is the range of the methods' logarithms. rev-vdW-DF2 and optB88-vdW are close kin, so their agreement shows little. Gases are ideal, with their translation, rigid rotation, symmetry number and spin. Calculated vibrations are r²SCAN+rVV10's harmonic ones, of the whole molecule and of the surface's light atoms that it engages. A small imaginary one counts as real, and any under 50 cm⁻¹ is raised to that. Estimated vibrations come from a rule of ours, which turns a gas's rigid motions into soft vibrations and is fitted to calculated ones, so their prefactors are only typical ones. On 919 calculated states, most of them outside that fit, it misses the free energy's thermal part by 12% on average (about 13-fold in a rate at 280 °C), and by far more with bulky ligands, so it's shifted to match a like calculated state where there is one. For a bulky precursor that is bonded or reacting on an insulator's layer, that shift instead comes from fits of ours to how tightly its structure is held, made on about 4,000 calculated states. With each face left out in turn, they miss those states' thermal part by 5% on average (about threefold in a rate at 250 °C). They're less sure in the most crowded states, and at a top that is no saddle. On a conductor's layer the same fits are used, and are less sure, since they were made on insulators. They're corrected there by half of their mean miss on the clean face, for that precursor or else for others. Every site is taken to cover 0.2 nm², to match the calculated one, to ignore its neighbours and to trap each molecule that strikes it while it's empty. Desorption follows from that by detailed balance. “At once” marks a constant over kT/h, about 10¹³ s⁻¹, where this theory fails and no spread is given. A reaction's rate is how fast an unreacted site is converted for good, if that were its only reaction. A product can fall back until its by-product leaves, or until a further step uses it up, which is assumed to take a second. Only the time that a site spends unreacted is counted, so a rate can exceed that step's. A layer's group that leaves as a molecule counts as lost only once it's in the gas. An H atom that splits off an arriving molecule on a metal is assumed not to return. The rate includes the wait for a molecule, so it can't exceed the collisions, and methods that all reach that limit may still differ on the barrier. Tunnelling, other conformers and a weakly bound molecule's free gliding are left out, so the spread isn't the whole error. These are single steps on an ideal face, and not rates of growth.", "celsius": [150, 250, 350], "pressures_Pa": {"precursor": 10, "inhibitor": 100, "co-reactant": 100}}, "surfaces": {"W(110)": {"is": "bare W(110)", "work_function_eV": {"r²SCAN+rVV10": 4.99}}, "Si₃N₄": {"is": "amorphous Si₃N₄ with 4.3 NH₂ and 4.3 NH per nm²", "note": "This is one patch of 1.2 nm² of one glass, whose sites differ from each other and from other patches'. Its top has tetrahedra that share an edge, which may be unusually reactive.", "slab's_band_edges_from_the_vacuum_eV": {"r²SCAN+rVV10": {"highest_filled": -4.53, "lowest_empty": -0.76}, "HSE06-D3(BJ)": {"highest_filled": -5.15, "lowest_empty": -0.75}}}}, "precursor_on_the_clean_surfaces": {"W(110)": {"cell": "1.48 nm², 84 atoms before the gas, 3×3 k-points and 540 eV", "whole_molecule": {"held_by": "4 bonds between its Hf and the face's W and 3 bonds between its O and the face's W", "shortest_distances_Å": {"its Hf to the face's W": 2.77, "its O to the face's W": 2.11}, "its_most_stretched_bond": "Hf–O, by 15%", "bader_charge_of_the_bound_molecule_e": -0.73, "binding_energy_eV": {"r²SCAN+rVV10": -3.39, "rev-vdW-DF2": -2.69, "optB88-vdW": -2.88, "spread": "0.70 eV (21%)"}, "vibrations": "calculated", "desorption": {"log10_prefactor_per_second_at_250_C": 24.3, "log10_rate_constant_per_second": {"r²SCAN+rVV10": [-16.8, -8.9, -3.6], "rev-vdW-DF2": [-8.4, -2.1, 2.1], "optB88-vdW": [-10.8, -4.0, 0.5], "spread": [8.4, 6.8, 5.7]}}}, "fastest_reaction_by_r²SCAN+rVV10_at_250_C": {"equation": "Hf(OtBu)₄ → C₁₆H₃₅HfO₄* + H*, by C–H scission", "sort": "scission of one of its C–H bonds", "lengths_at_its_top_Å": {"C–H, parting": 1.47}, "bader_charge_of_the_gas's_atoms_at_its_end_e": -1.64, "barrier_eV": {"r²SCAN+rVV10": 0.48, "rev-vdW-DF2": 0.46, "optB88-vdW": 0.53, "spread": "0.07 eV (15%)"}, "top_eV": {"r²SCAN+rVV10": -2.91, "rev-vdW-DF2": -2.23, "optB88-vdW": -2.36, "spread": "0.68 eV (23%)"}, "reaction_energy_eV": {"r²SCAN+rVV10": -4.15, "rev-vdW-DF2": -3.29, "optB88-vdW": -3.38, "spread": "0.86 eV (21%)"}, "vibrations": "calculated", "log10_prefactor_per_second_at_250_C": 13.2}, "log10_rate_of_the_fastest_reaction_per_site_per_second": {"r²SCAN+rVV10": [4.1, 4.0, 4.0], "rev-vdW-DF2": [4.1, 4.0, 4.0], "optB88-vdW": [4.1, 4.0, 4.0], "spread": [0.0, 0.0, 0.0]}, "other_reactions": [{"equation": "Hf(OtBu)₄ → Hf(OtBu)₃* + OtBu*", "doubts": ["Some of these results are doubtful; see the notes after them."], "r²SCAN+rVV10": {"reaction_energy_eV": -3.65}, "notes_on_the_results": {"doubts": ["At 250 °C its product mostly falls back.", "On its path the molecule comes near its periodic image, so the values include that contact.", "Its reaction energy is that of a lower form of the product, to which no way was calculated."]}}]}, "Si₃N₄": {"cell": "2.33 nm², 210 atoms before the gas, 1×1 k-points and 540 eV", "whole_molecule": {"held_by": "2 bonds between its Hf and the face's N and 1 hydrogen bond between its O and the face's H", "shortest_distances_Å": {"its Hf to the face's N": 2.39, "its O to the face's H": 1.94}, "its_most_stretched_bond": "Hf–O, by 8%", "bader_charge_of_the_bound_molecule_e": -0.11, "binding_energy_eV": {"r²SCAN+rVV10": -1.5, "rev-vdW-DF2": -1.13, "optB88-vdW": -1.64, "HSE06-D3(BJ)": -1.54, "ωB97M-V": -1.7, "spread": "0.57 eV (38%)"}, "vibrations": "calculated", "desorption": {"log10_prefactor_per_second_at_250_C": 24.1, "log10_rate_constant_per_second": {"r²SCAN+rVV10": [7.4, 10.6, 12.7], "rev-vdW-DF2": [11.8, "at once", "at once"], "optB88-vdW": [5.6, 9.2, 11.6], "HSE06-D3(BJ)": [6.9, 10.2, 12.4], "ωB97M-V": [5.0, 8.6, 11.1], "spread": [6.8, null, null]}}}, "fastest_reaction_by_r²SCAN+rVV10_at_250_C": {"equation": "N–H* + Hf(OtBu)₄ → N–Hf(OtBu)₃* + tBuOH", "sort": "exchange of its OtBu with the face's N–H", "lengths_at_its_top_Å": {"N–H, parting": 1.28, "H–O, forming": 1.25, "Hf–N, forming": 2.27}, "barrier_eV": {"r²SCAN+rVV10": 0.52, "rev-vdW-DF2": 0.48, "optB88-vdW": 0.52, "HSE06-D3(BJ)": 0.53, "ωB97M-V": 0.63, "spread": "0.15 eV (29%)"}, "top_eV": {"r²SCAN+rVV10": -0.98, "rev-vdW-DF2": -0.64, "optB88-vdW": -1.12, "HSE06-D3(BJ)": -1.01, "ωB97M-V": -1.07, "spread": "0.48 eV (49%)"}, "reaction_energy_with_the_by_product_in_the_gas_eV": {"r²SCAN+rVV10": -0.61, "rev-vdW-DF2": -0.39, "optB88-vdW": -0.69, "HSE06-D3(BJ)": -0.77, "ωB97M-V": -0.72, "spread": "0.38 eV (62%)"}, "desorption_barrier_of_the_by_product_eV": {"r²SCAN+rVV10": 0.7, "rev-vdW-DF2": 0.57, "optB88-vdW": 0.77, "HSE06-D3(BJ)": 0.62, "ωB97M-V": 0.8, "spread": "0.23 eV (33%)"}, "vibrations": "calculated", "log10_prefactor_per_second_at_250_C": 13.2}, "log10_rate_of_the_fastest_reaction_per_site_per_second": {"r²SCAN+rVV10": [4.0, 2.7, 1.1], "rev-vdW-DF2": [1.0, -0.6, -1.6], "optB88-vdW": [4.1, 3.7, 2.2], "HSE06-D3(BJ)": [4.1, 3.0, 1.4], "ωB97M-V": [4.1, 3.5, 1.9], "spread": [3.1, 4.3, 3.8]}}}, "inhibitor_on_the_clean_surfaces": {"W(110)": {"cell": "1.13 nm², 64 atoms before the gas, 3×3 k-points and 510 eV", "whole_molecule": {"held_by": "1 bond between its N and the face's W", "shortest_distances_Å": {"its N to the face's W": 2.41}, "its_most_stretched_bond": "Si–N, by 6%", "bader_charge_of_the_bound_molecule_e": -0.08, "binding_energy_eV": {"r²SCAN+rVV10": -1.38, "rev-vdW-DF2": -1.11, "optB88-vdW": -1.14, "spread": "0.27 eV (20%)"}, "vibrations": "calculated", "desorption": {"log10_prefactor_per_second_at_250_C": 19.1, "log10_rate_constant_per_second": {"r²SCAN+rVV10": [3.1, 6.2, 8.3], "rev-vdW-DF2": [6.4, 8.8, 10.5], "optB88-vdW": [6.1, 8.6, 10.2], "spread": [3.3, 2.6, 2.2]}}}, "fastest_reaction_by_r²SCAN+rVV10_at_250_C": {"equation": "SiMe₃(NMe₂) → C₅H₁₄NSi* + H*, by C–H scission", "doubts": ["Some of these results are doubtful; see the notes after them."], "sort": "scission of one of its C–H bonds", "lengths_at_its_top_Å": {"C–H, parting": 1.39}, "bader_charge_of_the_gas's_atoms_at_its_end_e": -1.13, "barrier_eV": {"r²SCAN+rVV10": 0.32, "rev-vdW-DF2": 0.34, "optB88-vdW": 0.43, "spread": "0.11 eV (34%)"}, "top_eV": {"r²SCAN+rVV10": -1.06, "rev-vdW-DF2": -0.76, "optB88-vdW": -0.7, "spread": "0.36 eV (34%)"}, "reaction_energy_eV": {"r²SCAN+rVV10": -2.61, "rev-vdW-DF2": -2.16, "optB88-vdW": -2.03, "spread": "0.58 eV (22%)"}, "vibrations": "calculated", "log10_prefactor_per_second_at_250_C": 12.1, "notes_on_the_results": {"doubts": ["Its reaction energy is that of a lower form of the product, to which no way was calculated."]}}, "log10_rate_of_the_fastest_reaction_per_site_per_second": {"r²SCAN+rVV10": [5.4, 5.3, 5.3], "rev-vdW-DF2": [5.4, 5.3, 4.8], "optB88-vdW": [5.4, 5.2, 4.4], "spread": [0.0, 0.1, 0.9]}, "other_reactions": [{"equation": "SiMe₃(NMe₂) → SiMe₃* + NMe₂*", "doubts": ["Some of these results are doubtful; see the notes after them."], "r²SCAN+rVV10": {"reaction_energy_eV": -2.57}, "notes_on_the_results": {"doubts": ["No path was found.", "On its path the molecule comes near its periodic image, so the values include that contact."]}}]}, "Si₃N₄": {"cell": "1.16 nm², 105 atoms before the gas, 1×1 k-points and 510 eV", "whole_molecule": {"held_by": "1 hydrogen bond between its N and the face's H", "shortest_distances_Å": {"its N to the face's H": 2.12}, "bader_charge_of_the_bound_molecule_e": 0.01, "binding_energy_eV": {"r²SCAN+rVV10": -0.71, "rev-vdW-DF2": -0.63, "optB88-vdW": -0.85, "HSE06-D3(BJ)": -0.76, "ωB97M-V": -0.79, "spread": "0.22 eV (31%)"}, "vibrations": "calculated", "desorption": {"log10_prefactor_per_second_at_250_C": 17.7, "log10_rate_constant_per_second": {"r²SCAN+rVV10": [10.6, 12.0, 12.9], "rev-vdW-DF2": [11.5, 12.8, "at once"], "optB88-vdW": [9.0, 10.7, 11.8], "HSE06-D3(BJ)": [10.0, 11.5, 12.5], "ωB97M-V": [9.7, 11.3, 12.3], "spread": [2.5, 2.1, null]}}}, "fastest_reaction_by_r²SCAN+rVV10_at_250_C": {"equation": "N–H* + SiMe₃(NMe₂) → N–SiMe₃* + HNMe₂", "sort": "exchange of its NMe₂ with the face's N–H", "lengths_at_its_top_Å": {"N–H, parting": 1.58, "H–N, forming": 1.1, "Si–N, forming": 2.41}, "barrier_eV": {"r²SCAN+rVV10": 1.38, "rev-vdW-DF2": 1.32, "optB88-vdW": 1.37, "HSE06-D3(BJ)": 1.37, "ωB97M-V": 1.45, "spread": "0.13 eV (9%)"}, "top_eV": {"r²SCAN+rVV10": 0.67, "rev-vdW-DF2": 0.69, "optB88-vdW": 0.52, "HSE06-D3(BJ)": 0.61, "ωB97M-V": 0.66, "spread": "0.17 eV (25%)"}, "reaction_energy_with_the_by_product_in_the_gas_eV": {"r²SCAN+rVV10": -0.42, "rev-vdW-DF2": -0.34, "optB88-vdW": -0.43, "HSE06-D3(BJ)": -0.54, "ωB97M-V": -0.44, "spread": "0.20 eV (48%)"}, "desorption_barrier_of_the_by_product_eV": {"r²SCAN+rVV10": 0.5, "rev-vdW-DF2": 0.45, "optB88-vdW": 0.59, "HSE06-D3(BJ)": 0.53, "ωB97M-V": 0.55, "spread": "0.14 eV (28%)"}, "vibrations": "calculated", "log10_prefactor_per_second_at_250_C": 11.4}, "log10_rate_of_the_fastest_reaction_per_site_per_second": {"r²SCAN+rVV10": [-9.9, -8.2, -7.1], "rev-vdW-DF2": [-10.1, -8.4, -7.2], "optB88-vdW": [-8.0, -6.8, -5.9], "HSE06-D3(BJ)": [-9.2, -7.7, -6.6], "ωB97M-V": [-9.8, -8.1, -7.0], "spread": [2.1, 1.6, 1.3]}}}, "inhibitor_layers": {"W(110)": {"form": "a layer of SiC₅H₁₄N from SiMe₃(NMe₂), held by C–W and N–W bonds (SiMe₃(NMe₂) → SiC₅H₁₄N* + ½ H₂)", "molecules_in_the_cell": 3, "molecules_per_nm2": 2.0, "height_Å": 5.4, "bonds_to_the_face": {"Si–W": {"for_each_molecule": 0.3, "mean_Å": 3.18}, "C–W": {"for_each_molecule": 2.3, "mean_Å": 2.36}, "N–W": {"for_each_molecule": 1.0, "mean_Å": 2.4}}, "share_of_the_face_hidden_from_above": 0.84, "widest_opening_from_above_Å": 1.4, "widest_opening_with_one_missing_Å": 7.0, "energy_of_adding_the_first_eV": {"r²SCAN+rVV10": -1.63, "rev-vdW-DF2": -1.39, "optB88-vdW": -1.34, "spread": "0.29 eV (18%)"}, "loss_by_heat": {"equation": "C₅H₁₄NSi* → CH₂* + C₄H₁₂NSi*", "doubts": ["Only the scission of one of each molecule's Si–C bonds was searched. Its other bonds may part far sooner.", "Some of these results are doubtful; see the notes after them."], "top_eV": {"r²SCAN+rVV10": 0.15, "rev-vdW-DF2": 0.16, "optB88-vdW": 0.23, "spread": "0.08 eV (53%)"}, "reaction_energy_eV": {"r²SCAN+rVV10": -0.3, "rev-vdW-DF2": -0.24, "optB88-vdW": -0.12, "spread": "0.18 eV (60%)"}, "vibrations": "calculated and estimated", "log10_rate_of_crossing_its_top_per_molecule_per_second": {"r²SCAN+rVV10": [10.7, 11.0, 11.3], "rev-vdW-DF2": [10.5, 10.9, 11.1], "optB88-vdW": [9.7, 10.2, 10.6], "spread": [1.0, 0.8, 0.7]}, "notes_on_the_results": {"doubts": ["By r²SCAN+rVV10 at 250 °C its product mostly falls back, so its rate of crossing is an upper limit on its decomposing by this path.", "In C₅H₁₄NSi* → CH₂* + C₄H₁₂NSi* nothing was followed to the gas. Its products lie where the path ended, which may be far above their lowest places. So the molecule may decompose nearly as fast as it crosses that top."]}}, "loss_by_H₂O": {"equation": "C₅H₁₄NSi* + H₂O → SiMe₃(NMe₂) + OH*", "doubts": ["Some of these results are doubtful; see the notes after them."], "top_eV": {"r²SCAN+rVV10": 0.29, "rev-vdW-DF2": 0.3, "optB88-vdW": 0.22, "spread": "0.08 eV (28%)"}, "reaction_energy_with_the_by_product_in_the_gas_eV": {"r²SCAN+rVV10": 0.43, "rev-vdW-DF2": 0.32, "optB88-vdW": 0.3, "spread": "0.13 eV (30%)"}, "the_same_with_the_product_settled_to_a_lower_form_which_the_rates_do_not_use_eV": {"r²SCAN+rVV10": 0.1, "rev-vdW-DF2": 0.02, "optB88-vdW": 0.02, "spread": "0.08 eV (80%)"}, "vibrations": "calculated", "log10_rate_per_molecule_per_second": {"r²SCAN+rVV10": [-1.4, -0.8, -0.4], "rev-vdW-DF2": [-1.6, -1.0, -0.5], "optB88-vdW": [-0.6, -0.1, 0.2], "spread": [1.0, 0.9, 0.7]}, "notes_on_the_results": {"doubts": ["The layer is crowded, in that its weakest molecule gains 0.3 eV less than a lone one in r²SCAN+rVV10. Any one molecule's loss can relieve that, so a fast loss may only thin the layer."]}}}, "Si₃N₄": {"no_layer": "No layer was built, since by r²SCAN+rVV10 the whole molecule leaves within a second even at 100 °C, and no reaction that was found would leave a lasting product within an hour at 1 kPa and up to 400 °C."}}, "precursor_on_a_full_layer": {"W(110)": {"note": "These take the layer as given, though r²SCAN+rVV10 doesn't show it to stay at 150 or 250 or 350 °C.", "cell": "1.48 nm², with 147 atoms in the slab and its layer, 2×2 k-points and a cutoff of 540 eV", "whole_molecule": {"held_by": "no bond or hydrogen bond, going by distances", "shortest_distances_Å": {"its H to an inhibitor's H": 2.21}, "height_of_its_Hf_above_the_undisturbed_layer's_highest_heavy_atom_Å": 2.8, "bader_charge_of_the_bound_molecule_e": -0.01, "binding_energy_eV": {"r²SCAN+rVV10": -0.78, "rev-vdW-DF2": -0.64, "optB88-vdW": -1.08, "spread": "0.44 eV (56%)"}, "vibrations": "estimated", "desorption": {"log10_rate_constant_per_second": {"r²SCAN+rVV10": [12.9, "at once", "at once"], "rev-vdW-DF2": ["at once", "at once", "at once"], "optB88-vdW": [9.2, 11.5, 13.0]}}}, "fastest_reaction_by_r²SCAN+rVV10_at_250_C": {"equation": "Hf(OtBu)₄ → C₁₆H₃₅HfO₄* + H*, by C–H scission", "doubts": ["Some of these results are doubtful; see the notes after them."], "sort": "scission of one of its C–H bonds", "lengths_at_its_top_Å": {"C–H, parting": 1.62}, "barrier_eV": {"r²SCAN+rVV10": 1.76, "rev-vdW-DF2": 1.9, "optB88-vdW": 2.0, "spread": "0.24 eV (14%)"}, "top_eV": {"r²SCAN+rVV10": 0.98, "rev-vdW-DF2": 1.27, "optB88-vdW": 0.92, "spread": "0.35 eV (36%)"}, "reaction_energy_eV": {"r²SCAN+rVV10": -0.35, "rev-vdW-DF2": 0.12, "optB88-vdW": -0.25, "spread": "0.47 eV (134%)"}, "vibrations": "estimated", "log10_prefactor_per_second_at_250_C": 11.1, "notes_on_the_results": {"doubts": ["By r²SCAN+rVV10 at 250 °C its H could return within a second, so its rate holds only if that H is carried off."]}}, "log10_rate_of_the_fastest_reaction_per_site_per_second": {"r²SCAN+rVV10": [-15.9, -14.0, -12.7], "rev-vdW-DF2": [-19.3, -16.7, -15.0], "optB88-vdW": [-15.1, -13.4, -12.2], "spread": [4.2, 3.3, 2.8]}}}, "precursor_on_a_layer_with_one_molecule_missing": {"W(110)": {"note": "These take the layer as given, though r²SCAN+rVV10 doesn't show it to stay at 150 or 250 or 350 °C.", "cell": "1.48 nm², with 126 atoms in the slab and its layer, 2×2 k-points and a cutoff of 540 eV", "not_searched": ["No further reaction was searched, since in the learned potential the precursor reacts freely with the face itself."], "whole_molecule": {"held_by": "no bond or hydrogen bond, going by distances", "shortest_distances_Å": {"its H to the face's W": 2.68}, "height_of_its_Hf_above_the_undisturbed_layer's_highest_heavy_atom_Å": 2.0, "bader_charge_of_the_bound_molecule_e": -0.14, "binding_energy_eV": {"r²SCAN+rVV10": -1.33, "rev-vdW-DF2": -1.14, "optB88-vdW": -1.63, "spread": "0.49 eV (37%)"}, "vibrations": "estimated", "desorption": {"log10_prefactor_per_second_at_250_C": 20.8, "log10_rate_constant_per_second": {"r²SCAN+rVV10": [6.3, 9.1, 11.0], "rev-vdW-DF2": [8.6, 11.0, 12.5], "optB88-vdW": [2.7, 6.2, 8.5], "spread": [5.9, 4.8, 4.0]}}}, "fastest_reaction_by_r²SCAN+rVV10_at_250_C": {"equation": "Hf(OtBu)₄ → C₁₆H₃₅HfO₄* + H*, by C–H scission", "doubts": ["Some of these results are doubtful; see the notes after them."], "sort": "scission of one of its C–H bonds", "lengths_at_its_top_Å": {"C–H, parting": 1.51}, "barrier_eV": {"r²SCAN+rVV10": 0.69, "rev-vdW-DF2": 0.73, "optB88-vdW": 0.81, "spread": "0.12 eV (17%)"}, "top_eV": {"r²SCAN+rVV10": -0.64, "rev-vdW-DF2": -0.41, "optB88-vdW": -0.82, "spread": "0.41 eV (64%)"}, "reaction_energy_eV": {"r²SCAN+rVV10": -1.86, "rev-vdW-DF2": -1.47, "optB88-vdW": -1.8, "spread": "0.39 eV (21%)"}, "vibrations": "estimated", "log10_prefactor_per_second_at_250_C": 11.4, "notes_on_the_results": {"doubts": ["By r²SCAN+rVV10 at 250 °C its H could return within a second, so its rate holds only if that H is carried off."]}}, "log10_rate_of_the_fastest_reaction_per_site_per_second": {"r²SCAN+rVV10": [3.4, 1.7, 0.6], "rev-vdW-DF2": [0.8, -0.5, -1.3], "optB88-vdW": [3.9, 3.4, 2.1], "spread": [3.1, 3.9, 3.4]}}}, "comparison": {"about": "These are calculated steps on ideal slabs, and no forecast of whether or where a film grows, even where the methods agree. A rule that we built on such steps called 22 of 50 published cases of selective deposition rightly (44%), where always saying “no selectivity” gets 25. What follows comes from the same states as the rates above. The precursor's uptake is how often an empty site gains it for at least a second. Where the bound molecule stays that long, every collision is assumed to count, less any that a calculated saddle before that state turns back. Otherwise it's the collisions times the chance of its likeliest reaction that leaves its central atom there. It has a range where a product can fall back or carry that atom off, or where the whole molecule, if it ignored its neighbours, would fill most sites but leaves within a second, as the further step that uses that state up takes a second or no time. Where r²SCAN+rVV10 has a by-product leave within that second, its calculated exit is the further step, and gives no range. By our own criterion the inhibitor stays where a lone molecule takes the layer's form within 100 s at 100 Pa, and then can't return to the gas within a second. A form that loses an H to a metal, or an acidic one to a bare metallic nitride's N or a metal's adsorbed O (whose hop to the metal is assumed), stays instead unless it's over 0.2 eV uphill in free energy, with that H adsorbed or gone as H₂ at 0.1 Pa, and always where we lack the H's energy. The layer is then taken to be complete, unless heat removes one of its molecules, or takes one over the top of a scission on a metal (other than a β hydrogen's), within a second, which may only thin it, and the precursor then has no rate. Nor has it where a form that wouldn't last crosses such a top, or loses one of two fragments other than H, sooner than it returns to the gas. Otherwise, where no form stays the surface is taken to be clean, though a few molecules may still break there, and where only another form does, whose layer wasn't calculated, the precursor has no rate. A layer is full by our own cut-off on what a further molecule gains, and a missing molecule's site is as it was before the inhibitor came. Further bonds, cross-links and reactions of a molecule's leftover ligands are left out, and only a few sorts of loss were searched. A form that has given off a by-product is assumed not to return, though on a hydroxylated oxide it might, by taking a neighbouring OH's proton.", "the_inhibitor's_fate": {"W(110)": {"note": "These leave out a possible way of decomposing, which wasn't searched.", "r²SCAN+rVV10": ["thins or decomposes", "thins or decomposes", "thins or decomposes"], "rev-vdW-DF2": ["thins or decomposes", "thins or decomposes", "thins or decomposes"], "optB88-vdW": ["thins or decomposes", "thins or decomposes", "thins or decomposes"]}, "Si₃N₄": {"r²SCAN+rVV10": ["reacts too slowly to stay", "reacts too slowly to stay", "reacts too slowly to stay"], "rev-vdW-DF2": ["reacts too slowly to stay", "reacts too slowly to stay", "reacts too slowly to stay"], "optB88-vdW": ["reacts too slowly to stay", "reacts too slowly to stay", "reacts too slowly to stay"], "HSE06-D3(BJ)": ["reacts too slowly to stay", "reacts too slowly to stay", "reacts too slowly to stay"], "ωB97M-V": ["reacts too slowly to stay", "reacts too slowly to stay", "reacts too slowly to stay"]}}, "log10_of_the_precursor's_uptake_on_W(110)_over_that_on_Si₃N₄": {"without the inhibitor": {"r²SCAN+rVV10": [0.0, 1.4, 2.8], "rev-vdW-DF2": [3.1, 4.6, 5.6], "optB88-vdW": [0.0, 0.3, 1.7], "spread": [3.1, 4.3, 3.9]}}, "at_250_C": {"the inhibitor": "By r²SCAN+rVV10, on W(110) the inhibitor thins or decomposes, and on Si₃N₄ it reacts too slowly to stay. On W(110) heat breaks up a better-held molecule of the layer in very roughly 10^-11 s (C₅H₁₄NSi* → CH₂* + C₄H₁₂NSi*, -0.3 eV), though its fragments may rejoin. What that leaves can differ from the calculated gap. On W(110) H₂O removes a better-held molecule of the layer in about 10^1 s (C₅H₁₄NSi* + H₂O → SiMe₃(NMe₂) + OH*, +0.4 eV), which may only thin it, as it's crowded. What that leaves can differ from the calculated gap.", "without the inhibitor": "By r²SCAN+rVV10, on W(110) the precursor binds by 3.4 eV and stays, and is assumed to be taken up at every collision, which is an upper limit, as any barrier on its way in is left out. On Si₃N₄ the precursor is taken up by reacting (N–H* + Hf(OtBu)₄ → N–Hf(OtBu)₃* + tBuOH), at about 10^3 s⁻¹. Its calculated uptake is at least tenfold faster on W(110) by r²SCAN+rVV10 and rev-vdW-DF2, but within tenfold on the two by optB88-vdW. It's over 1 s⁻¹ on both by r²SCAN+rVV10 and optB88-vdW."}}, "run_times": {"about": "Measured hours of all the calculations that this pair draws on, most of which other records share. A card is a GPU.", "programs": ["dft", "dft", "PET-MAD-S 1.6.0", "simple-dftd3 1.7"], "r²SCAN+rVV10": {"core_hours": 2527.9}, "rev-vdW-DF2": {"core_hours": 170.88}, "optB88-vdW": {"core_hours": 173.45}, "HSE06-D3(BJ)": {"core_hours": 0.12, "card_hours": 0.06}, "ωB97M-V": {"core_hours": 0.24, "card_hours": 0.17}, "searches, and other runs": {"core_hours": 446.79, "card_hours": 0.17}}}